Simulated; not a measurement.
{"formula": "Ba3ZnTiWO9", "space_group": "P6_3mc", "property": "dielectric response", "method": {"name": "r²SCAN perturbation theory, at 0 K", "program": "dft", "known_error": "In our tests against measurements, in r²SCAN, electronic permittivities under 5, in transition metals' compounds, were typically 10% off (4 crystals), and static ones from 20 to 40 were 16% off (20, mostly measured at room temperature)."}, "notes": ["The indices and the reflectance, at normal incidence, hold well below the gap and above the vibrations, and the polarisability is by Clausius and Mossotti's relation. A single permittivity is a mean over directions, and the single index and the reflectance follow from the mean electronic permittivity. The principal indices are listed lowest first, and the birefringence is their spread.", "Tensors have x along a and y in the plane of a and b, and a Born tensor is that of the atom at its site's listed position, with a row for each direction of the field. An element's sites are numbered in the structure's order.", "The listed frequencies are harmonic, at Γ and transverse, with each degenerate set given once. Stability away from Γ wasn't calculated.", "The static permittivity is for a cell that keeps its shape, so it leaves out any part from a piezoelectric strain.", "The values leave out spin–orbit coupling.", "The remaining notes are on the crystal's structure and ground state.", "In a wide-gap oxide of Ti, V, Nb, Ta, Mo or W, the gap in r²SCAN is typically 0 to 15% below the measured edge of absorption, by our tests."], "caution": "Some of these results are doubtful; see the notes after them.", "structure": {"cell": {"a": 5.81, "c": 14.192}, "sites": [["Ba", "2a", 0, 0, 0], ["Ba", "2b", "1/3", "2/3", 0.1476], ["Ba", "2b", "1/3", "2/3", 0.8382], ["Zn", "2a", 0, 0, 0.2413], ["Ti", "2b", "1/3", "2/3", 0.6022], ["W", "2b", "1/3", "2/3", 0.4017], ["O", "6c", 0.1717, 0.8283, 0.662], ["O", "6c", 0.1741, 0.8259, 0.3329], ["O", "6c", 0.4823, 0.5177, 0.4925]], "relaxed_in": "r²SCAN", "starting_structure": "a calculated one from the Materials Project"}, "values": {"static_permittivity": 24.4, "electronic_permittivity": 4.36, "ionic_permittivity": 20.0, "refractive_index": 2.09, "principal_refractive_indices": [2.08, 2.08, 2.105], "birefringence": 0.025, "reflectance_below_the_gap": 0.124, "electronic_polarisability_Å3_per_formula_unit": 26.2, "static_permittivity_tensor": [[22.3, 0, 0], [0, 22.3, 0], [0, 0, 28.6]], "electronic_permittivity_tensor": [[4.33, 0, 0], [0, 4.33, 0], [0, 0, 4.43]], "born_charges_e": [{"site": "Ba1", "mean": 2.76, "tensor": [[3.04, 0, 0], [0, 3.04, 0], [0, 0, 2.18]]}, {"site": "Ba2", "mean": 2.94, "tensor": [[2.93, 0, 0], [0, 2.93, 0], [0, 0, 2.98]]}, {"site": "Ba3", "mean": 2.82, "tensor": [[2.85, 0, 0], [0, 2.85, 0], [0, 0, 2.77]]}, {"site": "Zn", "mean": 3.14}, {"site": "Ti", "mean": 4.14, "tensor": [[3.91, 0, 0], [0, 3.91, 0], [0, 0, 4.59]]}, {"site": "W", "mean": 6.37, "tensor": [[6.0, 0, 0], [0, 6.0, 0], [0, 0, 7.12]]}, {"site": "O1", "mean": -2.46, "tensor": [[-2.92, 0.67, 0.64], [0.67, -2.15, -0.37], [0.69, -0.4, -2.31]]}, {"site": "O2", "mean": -2.46, "tensor": [[-2.86, 0.67, -0.85], [0.67, -2.09, 0.49], [-1.03, 0.6, -2.43]]}, {"site": "O3", "mean": -2.47, "tensor": [[-2.58, 0.52, -0.43], [0.52, -1.98, 0.25], [-0.32, 0.19, -2.85]]}], "infrared_active_frequencies_cm-1": [67, 87, 96, 106, 107, 108, 124, 147, 172, 199, 212, 262, 309, 343, 345, 358, 431, 438, 487, 513, 591, 622, 652, 764, 826], "permittivity_that_each_adds": [0.38, 1.31, 0.16, 0.01, 2.12, 0.27, 5.73, 0.44, 2.01, 2.95, 0.06, 1.5, 0.13, 0.52, 0.02, 1.06, 0.03, 0.01, 0.22, 0.12, 0.1, 0.17, 0.69, 0.03, 0.0], "other_optical_frequencies_cm-1": [45, 55, 77, 97, 98, 107, 112, 123, 129, 135, 139, 148, 157, 166, 170, 195, 210, 225, 227, 298, 311, 333, 365, 404, 437, 441, 520, 544, 586, 652, 684, 795, 820], "highest_polar_longitudinal_frequency_cm-1": 827}, "ground_state": {"method": "r²SCAN", "program": "dft", "energy_above_hull_meV_per_atom": 9, "magnetic_order": "none"}, "notes_on_the_results": {"notes": ["The k-mesh may be coarse for the vibrations. It wasn't refined further, since a small error in their forces would change the static permittivity by under 4%.", "Of the 20.0 that the ions add to the mean permittivity, 5.73 comes from the vibration at 124 cm⁻¹ (kinetic energy 55% Ba, 22% O and 17% W), 2.95 from that at 199 cm⁻¹ (38% O, 35% Zn and 18% Ti) and 2.12 from that at 107 cm⁻¹ (57% Ba, 24% W and 15% O). The lowest vibration that adds 0.1 or more is at 67 cm⁻¹ (38% O, 38% Ba and 16% W), and adds 0.38. The polar vibrations' mean frequency, weighted by what each adds and taken over inverse squares, is 137 cm⁻¹.", "The lowest optical vibration's kinetic energy is 52% Ba, 29% W and 16% O, and the highest one's 96% O."]}, "run_times": {"this_property": ["r²SCAN DFPT Γ-point phonons, permittivity and Born charges with their ground state (30 atoms, 32 k-points, further k-points of its own for the field's response): 94 s on 16 vCPUs (AMD EPYC)."]}}